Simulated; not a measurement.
{"formula": "Sr2ZnP2", "space_group": "Cmc2_1", "property": "point defect", "of": {"defect": "Sr vacancy", "site": ["Sr", "4a", 0, 0.0348, 0]}, "method": {"name": "HSE06 supercell at one k-point, with the atoms held where r²SCAN+rVV10 left them after a search in PBEsol, and corrected for its size", "program": "VASP 6.6.1, with our DFT code for the band gap and the permittivities, and pydefect 0.10.1 for the correction"}, "notes": ["Charges from +4 to −2 were calculated, in a supercell of 50 atoms whose images lie 11.1 Å apart. There, at one mean-value k-point, away from Γ, VASP relaxed 34 defect structures with PBEsol, and then, with r²SCAN+rVV10, the best at each charge that the defect held. A relaxation stops, often at its first step in the second functional, once it is predicted to gain under 4 meV more in the first or 8 meV in the second, and that gain is counted. One that runs out of steps may have up to 50 meV left. The size correction (after Kumagai and Oba) uses a static permittivity of 14.3 to 18.2 by axis. Of two sites it is on the one that is lowest at a charge of −2, by 0.13 eV in PBEsol. Its other charges were started only there, and on another site its levels may differ.", "VASP then ran HSE06 on six of the defect's structures and on the perfect cell, with the atoms held. Those are the states that were stable in r²SCAN or might become so, and the hybrid hasn't tested any other charge. The valence-band top is the perfect cell's highest level, moved by r²SCAN's step from its k-point to the true top, and the gap of 1.5 eV is HSE06's by our DFT code.", "The remaining notes are on the crystal's structure and ground state.", "The gap in r²SCAN+rVV10 is typically 20 to 30% too narrow, by our tests."], "caution": "Some of these results are doubtful; see the notes after them.", "structure": {"cell": {"a": 4.197, "b": 16.093, "c": 7.395}, "sites": [["Sr", "4a", 0, 0.0348, 0], ["Sr", "4a", 0, 0.2064, 0.3281], ["Zn", "4a", 0, 0.4054, 0.1412], ["P", "4a", 0, 0.165, 0.7215], ["P", "4a", 0, 0.4385, 0.7982]], "relaxed_in": "r²SCAN+rVV10", "starting_structure": "a calculated one from the Alexandria database"}, "values": {"host_band_gap_eV": 1.54, "stable_charges": [4, 2, -2], "further_charges_may_be_stable": true, "transition_levels": [{"charges": "+4/+2", "above_valence_band_eV": 0.01, "below_conduction_band_eV": 1.53}, {"charges": "+2/-2", "above_valence_band_eV": 0.26, "below_conduction_band_eV": 1.29}]}, "ground_state": {"method": "r²SCAN+rVV10", "program": "our DFT code", "energy_above_hull_meV_per_atom": 0, "magnetic_order": "none"}, "notes_on_the_results": {"notes": ["As the Fermi level rises through the gap, the defect's charge goes from +4 to +2, then −2. (+4/+2) lies 0.01 eV above the valence-band top and 1.53 eV below the conduction-band bottom. It takes more than one electron at once, but there the charge +3 lies 0.04 eV higher, so near that a negative U isn't shown. (+2/−2) lies 0.26 eV above the valence-band top and 1.29 eV below the conduction-band bottom. It takes more than one electron at once (negative U), and there the charge +1 lies 0.39 eV higher, 0 lies 0.24 eV higher and −1 lies 0.17 eV higher by a hydrogen-like estimate.", "Counting from the valence-band top, the study from r²SCAN+rVV10's energies, in the same gap, has (+2/−2) at 0.25 eV.", "At a charge of −2, its 5 nearest P (at first 2.94 to 3.07 Å away) move by under 0.05 Å on average, and its 4 nearest Zn (at first 3.14 to 3.52 Å away) move about 0.3 Å inwards. At a charge of +2, one P atom nearby moves 2.7 Å, into the empty site, and then has 2 P at 2.26 Å and 1 Zn at 2.47 Å. At a charge of +4, one P atom nearby moves 3.5 Å, into the empty site, and then has 3 P at 2.27 Å.", "At a charge of 0 or above, the vacancy's holes can bond the anions around it in many ways. So further starting structures brought those anions together, or moved one towards the empty site. The most promising new structures, if any, were also relaxed in r²SCAN+rVV10, and count where it finds them clearly lower. A still lower one isn't ruled out. That near the valence-band top, and at so high a charge, (+4/+2) and (+2/−2) may not lie in the gap at all, given the error of the correction for the cell's size.", "At a charge of +2 and +4 it has in effect become P on Sr's site beside a vacancy of P. No barrier to that change was calculated, so a plain vacancy may persist, with other levels. Only the nearest neighbours are listed, so longer bonds may be left out."], "on_the_method": {"known_error": "This sort of defect wasn't checked systematically, but donors' levels deeper than 0.1 eV were 0.3 eV from measured ones on average, and anion vacancies' 0.5 eV."}}, "run_times": {"this_property": ["Our DFT code, r²SCAN single point, 2 runs (10 atoms): 15 s (160 k-points) and 18 s (48 k-points) on 4 vCPUs (AMD EPYC).", "Our DFT code, r²SCAN single point with band energies, 2 runs (10 atoms, 48 k-points): 11 s (bands at 8 k-points) and 24 s (bands at 66 k-points) on 4 vCPUs (AMD EPYC).", "Our DFT code, HSE06 single point (10 atoms, 80 k-points): 48 s on 16 vCPUs (AMD EPYC).", "Our DFT code, r²SCAN single point with band energies (10 atoms, 80 k-points, bands at 4 k-points): 19 s on 4 vCPUs (Intel Xeon).", "Our DFT code, r²SCAN DFPT Γ-point phonons, permittivity and Born charges with their ground state (10 atoms, 120 k-points, 540-point k-mesh for the density and further k-points of its own for the field's response): 68 s on 16 vCPUs (AMD EPYC).", "pydefect, finite-size charge corrections, 38 runs: 1 to 4 s each on 4 vCPUs, summing to 79 s.", "Its runs, timed or not, include those on the perfect crystal, and the semilocal search for the defect's structures."]}}